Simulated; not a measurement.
{"fragment": "Al(CH3)2", "formula": "AlC2H6", "covered_by": "CH3*, 5 in the cell, or 5.3 a nm²", "face": "NiAl(110)", "about": "Part of a network of reactions for the thermal atomic layer deposition of NiAl on itself. The slab was cut from the crystal at rev-vdW-DF2's lattice (a = 2.881 Å), and is 6.2 Å thick, with its lowest 50% of atoms held and Al and Ni outermost. In rev-vdW-DF2 it had the lowest surface energy of 8 endings of 5 low-index faces that aren't polar, each in its smallest cell, at chemical potentials midway between those of the film's equilibria with its two neighbouring solids. In rev-vdW-DF2's tests of this slab with Cl, CO and an adatom, a finer k-mesh than the energies' moved an energy of adsorption by up to 0.02 eV (1.2%), a wider cell (where the site was the same) by 0.01 eV (1.1%), and more held layers by 0.04 eV (2.9%), where the percentages are of those energies' mean size.", "method": "Plane-wave PAW DFT in our DFT code. rev-vdW-DF2 made the structures and vibrations, from starts that learned potentials proposed, and r²SCAN+rVV10, optB88-vdW and RPBE are single points on those structures. optB88-vdW is close kin to rev-vdW-DF2, so their agreement shows little. RPBE has no dispersion, so it binds large fragments too weakly, to the slab and to each other. A star marks what is adsorbed. Energies are electronic, with no zero-point energy unless they say so. PET-MAD ran with D3 dispersion. The slab is Al32Ni32, with its lowest 32 atoms held, in a cell of 0.94 nm² by 22.5 Å, with a dipole correction. Its k-mesh is 2×2 shifted for structures and 3×3 for energies, which are extrapolated from a Gaussian smearing of 0.2 eV. Each energy had a search for lower electronic states. rev-vdW-DF2's also tested for a magnet, and the other methods have spin only where it found one. In a bond or a structure the slab's atoms are marked (s) and the layer's (l), and z is from the slab's highest atom under the layer alone. Atoms count as bonded within 1.22 times the sum of their covalent radii plus 0.1 Å, and hollows of different stacking aren't told apart. Wavenumbers are with the slab held still, so by the reduced mass the stretch of a bond to one of its atoms is too low, by up to about half where that atom is much the lighter. The layer is held still too, so the stretch of a heavy atom's bond to one of its light atoms can be several times too low. The layer's copies are spectators, and whatever the equation names is added to them. Every structure has that same count, which stay whole on the slab but are arranged anew, and its energy is taken against the layer alone, as its own search arranged it, which needn't be the lowest way. What is added can squeeze the spectators into the rest of a small cell, which can cost more than on a wide face at this coverage. Only a metal atom that is added, bare or in a complex, may bond to spectators, and not if one of its ligands is their like. Any other bond to one counts as another species, and so as another step. Whether such a layer would form, or last at a process's temperature, isn't tested here.", "the_layer_alone_in_rev-vdW-DF2": {"copies_by_their_bonds": {"C to 1 Al and 2 Ni": 2, "C to 1 Al": 2, "C to 1 Al and 1 Ni": 1}}, "known_errors": ["Against 9 binding energies of H, O and small molecules on Ru, Rh and Ir, derived from measurements, the mean absolute error was 0.33 eV (29% of the mean size) in rev-vdW-DF2, 0.49 (43%) in r²SCAN+rVV10, 0.33 (29%) in optB88-vdW and 0.29 (25%) in RPBE. In rev-vdW-DF2, all of them were too strong. RPBE's error is mostly that of NH₃ and two alkanes, which it binds too weakly or not at all. In rev-vdW-DF2, 7 differences between them of over 0.2 eV (0.61 on average) were 25% off, and 100% had the right sign. So rev-vdW-DF2 missed our pass mark (0.2 eV and 25%, with differences under 50% off and 85% right in sign). Trends between faces are barely tested. No measured case had a halogen, a precursor or a large ligand, or was on Mo or a compound.", "In all 26 whole reactions that were checked against tabulated enthalpies (of metal halides, carbonyls and RuO₄), all four methods put the way from the gaseous precursor to the film too far uphill, by a mean 1.6 to 1.9 eV a molecule (47% to 57% of the mean size). Their spread doesn't show this error, and how it's shared among the steps is unknown.", "That check is of clean faces. Among spectators only two values were checked, water's binding among O on Ru and CO's barrier to burning among O on Rh (with 0.44 of a layer, against the measured 0.5), and the mean absolute error was 0.18 eV (20% of the mean size) in rev-vdW-DF2, 0.33 (37%) in r²SCAN+rVV10, 0.18 (21%) in optB88-vdW and 0.27 (30%) in RPBE. These are too few for a pass.", "A lower arrangement may exist. A fragment that is no step's reactant has seldom had such a start.", "Of 161 random states and tops on covered faces, a search twice as long from another seed found one lower by over 0.1 eV for 29 (18%), by 1.12 eV at most, and only a higher one for 25. It found one for 1 of the 2 that had none.", "In 14 random cases with no spin in the narrower cells, VASP's r²SCAN+rVV10 gave the saddles' heights over their two ends within 0.008 eV of this program's on average (1.0% of their mean size), and 0.04 eV at worst."], "search": "The learned potential PET-MAD relaxed 72 starts, and then 32 changes to the lowest. Some were set aside, as a spectator rose out of contact with the slab (16 starts); it bonded to a spectator (2 starts). Another learned potential relaxed the lowest again. DFT relaxed 5 of the proposed structures.", "reaction": "Al(solid) + 2 CH4(g) → Al(CH3)2* + H2(g)", "its_energy_eV": {"covered": {"rev-vdW-DF2": 0.13, "r²SCAN+rVV10": 0.1, "optB88-vdW": -0.06, "RPBE": 1.01, "range": "1.07 eV, 329% of their mean size (0.19 eV without RPBE)", "signs": "differ"}, "clean": {"rev-vdW-DF2": 0.21, "r²SCAN+rVV10": 0.18, "optB88-vdW": 0.07, "RPBE": 0.82}}, "rise_from_the_clean_face_eV": {"rev-vdW-DF2": -0.08, "r²SCAN+rVV10": -0.08, "optB88-vdW": -0.13, "RPBE": 0.19, "range": "0.32 eV, 267% of their mean size (0.05 eV without RPBE)", "signs": "differ, but only by RPBE's"}, "in_rev-vdW-DF2": {"bonded": "Al to 2 Al and 2 Ni", "bonded_on_the_clean_face": "Al to 2 Al and 2 Ni", "bonds_to_the_slab_Å": {"Al1–Ni(s)": [2.42, 2.7], "Al1–Al(s)": [2.97, 2.98]}, "own_bonds_Å": {"Al1–C2": 2.0, "C2–H3": 1.1, "C2–H4": 1.1, "C2–H5": 1.1, "Al1–C6": 2.0, "C6–H7": 1.11, "C6–H8": 1.1, "C6–H9": 1.1}, "bader_charge_e": 0.45, "bader_charges_e": {"Al1": 1.94, "C2": -0.7, "H3": -0.01, "H4": -0.03, "H5": -0.01, "C6": -0.69, "H7": -0.01, "H8": -0.01, "H9": -0.03}, "work_function_eV": {"the_layer_alone": 4.12, "with_it": 4.25}, "wavenumbers_cm-1": "67 69 91 124 142 148 169 184 225 540 555 565 609 625 706 1154 1163 1384 1386 1392 1398 2898 2905 2968 2969 2989 2992", "to_the_nearest_spectators_Å": ["H4–H(l) 2.18", "H9–H(l) 2.38", "Al1–H(l) 3.48"], "structure_Å": "Al1 0.00 0.00 1.75; C2 -1.49 0.67 2.90; H3 -1.08 1.38 3.64; H4 -2.34 1.15 2.40; H5 -1.89 -0.19 3.47; C6 1.49 -0.57 2.95; H7 2.07 0.33 3.22; H8 1.08 -0.99 3.89; H9 2.21 -1.30 2.54; Al(s) -1.89 0.89 -0.36; Al(s) 1.54 -1.52 -0.31; Ni(s) 0.63 0.83 -0.44; Ni(s) -0.92 -1.31 -0.42; H(l) -4.15 2.37 2.39; H(l) 4.40 -1.21 1.64; H(l) -0.49 3.45 1.87"}, "run_times": ["a search for a fragment's layers with the learned potential PET-MAD (128 atoms): 3,520 s on 16 vCPUs (AMD EPYC).", "anneals by molecular dynamics, and relaxations with a learned potential, and not DFT (84 atoms): 90 s on one shared H100.", "relaxations with a learned potential, and not DFT, 2 runs (84 to 93 atoms): 1 to 2 s each on one shared H100.", "rev-vdW-DF2 relaxation of a slab in our DFT code, 9 runs (84 to 93 atoms): 40 to 302 s each on 16 vCPUs (AMD EPYC, Intel Xeon).", "rev-vdW-DF2 single point on a slab in our DFT code, with a search for lower electronic states, 3 runs (84 to 93 atoms): 45 to 364 s each on 16 vCPUs (AMD EPYC, Intel Xeon).", "a search for a fragment's poses with the learned potential PET-MAD (73 atoms): 445 s on 16 vCPUs (AMD EPYC).", "a search for a fragment's poses among spectators with the learned potential PET-MAD (93 atoms): 609 s on 16 vCPUs (Intel Xeon).", "r²SCAN+rVV10 single point on a slab in our DFT code, with a search for lower electronic states, 2 runs (84 to 93 atoms): 67 to 84 s each on 16 vCPUs (AMD EPYC).", "optB88-vdW single point on a slab in our DFT code, with a search for lower electronic states, 2 runs (84 to 93 atoms): 35 s each on 16 vCPUs (AMD EPYC).", "RPBE single point on a slab in our DFT code, with a search for lower electronic states, 2 runs (84 to 93 atoms): 24 to 59 s each on 16 vCPUs (AMD EPYC, Intel Xeon).", "rev-vdW-DF2 force constants of an adsorbate by finite differences in our DFT code, 2 runs (93 atoms): 627 to 983 s each on 16 vCPUs (Intel Xeon)."]}